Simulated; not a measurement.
{"formula": "C13H18N2O2S", "space_group": "P-1", "property": "relaxed structure and formation energy", "method": {"name": "r²SCAN+rVV10", "program": "dft", "known_error": "On molecular and organic crystals with hydrogen in our tests, none with a Hubbard U, it put 14 formation energies 0.1 eV per atom below their measured enthalpies, and made volumes 5% too small, on average. Its competing phases and elements may have used any of our builds. Put on one zero, their energies agreed within 0.13 meV per atom in nine of ten, but about one magnetic run in fifty ended in another state."}, "notes": ["The hull is built from a list of measured and predicted phases of these elements, in the same method. Most of those were relaxed by a learned potential and then loosely by DFT, which in a few left the potential's cell as it was.", "The formation energy leaves out zero-point energy, which matters with so much hydrogen, and in our tests those of compounds rich in N–H bonds lay 0.06 to 0.19 eV per atom below their measured enthalpies.", "The cohesive energy is relative to free atoms, and not to free molecules.", "An organic compound can lie far above the hull and still keep, since its bonds change only over high barriers.", "The groups are judged by their atoms' distances, and leave out bonds to metals.", "A label such as C1 counts that element's sites, in the structure's order.", "The formation energy is relative to graphite, H₂ molecules, O₂ molecules, N₂ molecules and orthorhombic S₈.", "Our list of phases has no other structure of this formula, so none was compared.", "In a crystal of molecules, the gap in r²SCAN+rVV10 was typically 35 to 45% narrower than by G₀W₀ in our tests."], "structure": {"cell": {"a": 6.037, "b": 9.838, "c": 10.847, "alpha": 76.83, "beta": 81.11, "gamma": 86.76}, "sites": [["C", "2i", 0.0363, 0.0762, 0.2135], ["C", "2i", 0.0997, 0.7905, 0.8008], ["C", "2i", 0.1012, 0.2879, 0.9736], ["C", "2i", 0.1247, 0.7249, 0.9404], ["C", "2i", 0.2177, 0.1454, 0.9812], ["C", "2i", 0.2463, 0.0748, 0.1191], ["C", "2i", 0.2552, 0.4092, 0.6028], ["C", "2i", 0.3547, 0.4895, 0.6679], ["C", "2i", 0.356, 0.2824, 0.587], ["C", "2i", 0.3506, 0.684, 0.2986], ["C", "2i", 0.3491, 0.4732, 0.2043], ["C", "2i", 0.4458, 0.7646, 0.3651], ["C", "2i", 0.4493, 0.5568, 0.2804], ["H", "2i", 0.0106, 0.7184, 0.7632], ["H", "2i", 0.0808, 0.3351, 0.8745], ["H", "2i", 0.1026, 0.4447, 0.5635], ["H", "2i", 0.1188, 0.08, 0.9419], ["H", "2i", 0.2074, 0.6224, 0.9448], ["H", "2i", 0.2074, 0.3578, 0.0037], ["H", "2i", 0.167, 0.487, 0.2144], ["H", "2i", 0.235, 0.7886, 0.9749], ["H", "2i", 0.1953, 0.721, 0.2621], ["H", "2i", 0.2643, 0.8038, 0.7424], ["H", "2i", 0.2999, 0.9586, 0.6046], ["H", "2i", 0.2798, 0.5901, 0.677], ["H", "2i", 0.3099, 0.9675, 0.1275], ["H", "2i", 0.3813, 0.1559, 0.9211], ["H", "2i", 0.3721, 0.132, 0.1496], ["H", "2i", 0.3633, 0.8617, 0.3797], ["H", "2i", 0.4138, 0.508, 0.1025], ["H", "2i", 0.3902, 0.3622, 0.2331], ["O", "2i", 0.0384, 0.2521, 0.4608], ["O", "2i", 0.4119, 0.1421, 0.4065], ["N", "2i", -0.0018, 0.0335, 0.6964], ["N", "2i", 0.1709, 0.0307, 0.5982], ["S", "2i", 0.2378, 0.1809, 0.501]], "relaxed_in": "r²SCAN+rVV10", "before_relaxation": {"source": "a measured one from the Crystallography Open Database", "space_group": "P-1", "cell": {"a": 6.111, "b": 10.189, "c": 11.045, "alpha": 75.8, "beta": 80.74, "gamma": 86.23}, "sites": [["C", "2i", 0.0358, 0.0778, 0.2155], ["C", "2i", 0.0966, 0.7926, 0.7979], ["C", "2i", 0.1029, 0.2844, 0.9801], ["C", "2i", 0.1199, 0.7282, 0.9354], ["C", "2i", 0.2184, 0.1471, 0.9888], ["C", "2i", 0.2472, 0.0793, 0.1246], ["C", "2i", 0.2469, 0.3981, 0.6013], ["C", "2i", 0.3414, 0.4775, 0.6631], ["C", "2i", 0.3502, 0.2762, 0.5874], ["C", "2i", 0.3639, 0.6871, 0.3017], ["C", "2i", 0.3662, 0.4805, 0.2157], ["C", "2i", 0.4527, 0.7668, 0.3649], ["C", "2i", 0.4643, 0.5651, 0.286], ["H", "2i", 0.017, 0.728, 0.766], ["H", "2i", 0.077, 0.326, 0.895], ["H", "2i", 0.114, 0.426, 0.568], ["H", "2i", 0.123, 0.088, 0.957], ["H", "2i", 0.191, 0.642, 0.936], ["H", "2i", 0.202, 0.349, 0.002], ["H", "2i", 0.21, 0.485, 0.23], ["H", "2i", 0.214, 0.794, 0.959], ["H", "2i", 0.229, 0.717, 0.269], ["H", "2i", 0.23, 0.806, 0.757], ["H", "2i", 0.279, 0.975, 0.599], ["H", "2i", 0.28, 0.559, 0.671], ["H", "2i", 0.31, 0.987, 0.126], ["H", "2i", 0.358, 0.16, 0.943], ["H", "2i", 0.361, 0.134, 0.147], ["H", "2i", 0.383, 0.844, 0.379], ["H", "2i", 0.405, 0.513, 0.13], ["H", "2i", 0.411, 0.384, 0.233], ["O", "2i", 0.0396, 0.2433, 0.4651], ["O", "2i", 0.4121, 0.1418, 0.4117], ["N", "2i", 0.0005, 0.0322, 0.6979], ["N", "2i", 0.1785, 0.0312, 0.6025], ["S", "2i", 0.2384, 0.176, 0.5045]]}}, "values": {"formation_energy_eV_per_atom": -0.152, "energy_above_hull_meV_per_atom": 195, "cohesive_energy_eV_per_atom": 4.61, "band_gap_eV": 3.74, "gap_is_direct": true, "least_direct_gap_eV": 3.74, "density_g_per_cm3": 1.43, "volume_Å3_per_atom": 8.61, "magnetic_order": "none", "covalent_groups_of_non_metals_per_formula_unit": {"C13H18N2O2S": 1}, "dimensions_of_bonding": 0, "is_polar": false, "nearest_neighbours_Å": {"H–N": 1.02, "C–H": 1.08, "C–N": 1.28, "C–C": 1.39, "O–S": 1.43}, "neighbours": {"C1": "1 N at 1.28 Å and 2 C at 1.50 Å", "C2, C3, C4, C5 and C6": "2 H at 1.09 to 1.10 Å (106 to 107° apart) and 2 C at 1.50 to 1.53 Å (C–C–C 111 to 114°)", "C7, C8, C10 and C12": "1 H at 1.08 to 1.09 Å and 2 C at 1.39 to 1.40 Å (C–C–C 119 to 121°)", "C9": "2 C at 1.39 Å (121° apart) and 1 S at 1.76 Å", "C11": "3 H (2 at 1.09 and 1 at 1.10 Å) and 1 C at 1.50 Å", "C13": "3 C (2 at 1.40 and 1 at 1.50 Å)", "H1, H2, H3, H4, H5, H6, H7, H8, H9, H10, H12, H13, H14, H15, H16, H17 and H18": "1 C at 1.08 to 1.10 Å", "H11": "1 N at 1.02 Å, facing 1 O at 1.95 Å (N–H···O 167°)", "O1 and O2": "1 S at 1.43 to 1.45 Å", "N1": "1 C at 1.28 Å and 1 N at 1.37 Å (C–N–N 119°)", "N2": "1 H at 1.02 Å, 1 N at 1.37 Å and 1 S at 1.64 Å (N–N–S 116°)", "S": "2 O at 1.43 and 1.45 Å (120° apart), 1 N at 1.64 Å and 1 C at 1.76 Å"}, "lowest_mixture_of_other_formulas": [{"formula": "C", "share_of_atoms": 0.319}, {"formula": "(NH4)2S", "space_group": "Fm-3m", "share_of_atoms": 0.306, "formation_energy_eV_per_atom": -0.377, "structure_is_from": "OQMD"}, {"formula": "CH4", "space_group": "I-43m", "share_of_atoms": 0.208, "formation_energy_eV_per_atom": -0.258, "structure_is_from": "the Materials Project"}, {"formula": "H2O", "space_group": "R-3", "share_of_atoms": 0.167, "formation_energy_eV_per_atom": -1.067, "structure_is_from": "the Materials Project"}], "energy_above_that_mixture_meV_per_atom": 195}, "measured": ["Measured at 173 K: a = 6.111 Å, b = 10.189 Å, c = 11.045 Å, α = 75.80°, β = 80.74° and γ = 86.23° (Acta Crystallographica C, 1998; COD 2006969). The relaxed volume is 5.8% smaller. In the measured cell, the relaxed fractional coordinates put every atom but H within 0.21 Å of its measured place, and every H within 0.34 Å. A measured place of H is often rough, above all where it was found with X-rays, which hardly see H and put it too near the atom that it is bonded to."], "notes_on_the_results": {"notes": ["DFT reaches this structure both by itself and after a learned potential has taken the relaxation's first steps. No distortion of lower symmetry was looked for, except any that an order of spins or orbitals brings, so the crystal may be unstable against one.", "Its volume ends 6% smaller than in the measured structure from which it began. The calculation leaves out thermal and zero-point expansion.", "The strongest bonds, judged by their lengths, form separate C₁₃H₁₈O₂N₂S groups, and the shortest contact between those is H–O at 1.95 Å. Between atoms other than H it is O–N at 2.96 Å.", "No moments survive from a start with parallel spins.", "The band gap is direct, at the zone-boundary point k = (0.5, 0, 0). Here k is in the reciprocal axes of the conventional cell."]}, "run_times": {"relaxation_and_ground_state": ["The learned potential PET-MAD, first guess at the structure, which DFT may not use (72 atoms): 59 s on 4 vCPUs (AMD EPYC).", "r²SCAN+rVV10 single point, 2 runs (72 atoms, 16 k-points, spin-polarised): 20 to 22 s each on 16 vCPUs (Intel Xeon).", "r²SCAN+rVV10 relaxation, 5 runs (72 atoms): from 17 s (16 k-points, 2 steps) to 1.8 min (16 k-points, 18 steps) on 16 vCPUs (Intel Xeon), summing to 4.6 min.", "r²SCAN+rVV10 single point with band energies, 2 runs (72 atoms, 16 k-points): 27 s (bands at 38 k-points) and 39 s (bands at 78 k-points) on 16 vCPUs (Intel Xeon).", "Together these used 1.8 vCPU-hours."]}}